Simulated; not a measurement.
{"formula": "Bi2Si3O9", "space_group": "P6_3/m", "property": "point defect", "of": {"defect": "Al on Si's site"}, "method": {"name": "HSE06 supercell at one k-point, with the atoms held where r²SCAN left them after a search in PBEsol, and corrected for its size", "program": "VASP 6.6.1, with our DFT code for the band gap and the permittivities, and pydefect 0.10.1 for the correction", "known_error": "Only two deep acceptors' levels were checked, which were 0.06 and 0.13 eV deeper than measured; it binds localised holes less deeply than our study in r²SCAN, by up to 2 eV in the widest gaps."}, "notes": ["Charges from +1 to −1 were calculated, in a supercell of 84 atoms whose images lie 9.5 Å apart. There, at one mean-value k-point, away from Γ, VASP relaxed nine defect structures with PBEsol, and then, with r²SCAN, the best at each charge that the defect held. A relaxation stops, often at its first step in the second functional, once it is predicted to gain under 4 meV more in the first or 8 meV in the second, and that gain is counted. One that runs out of steps may have up to 50 meV left. The size correction (after Kumagai and Oba) uses a static permittivity of 7.3 to 11.1 by axis.", "Only the nearest neighbours are listed, so longer bonds may be left out.", "In such a compound of Bi, HSE06's gap may be too wide as well as too narrow, and the levels' depths err with it.", "The remaining notes are on the crystal's structure and ground state.", "With spin–orbit coupling a gap in r²SCAN is usually too narrow, so it needn't be nearer the real one than the gap without."], "caution": "Some of these results are doubtful; see the notes after them.", "structure": {"cell": {"a": 6.844, "c": 9.51}, "sites": [["Bi", "4f", "1/3", "2/3", 0.0252], ["Si", "6h", 0.2793, 0.0653, 0.25], ["O", "6h", 0.0565, 0.8102, 0.25], ["O", "12i", 0.0787, 0.6632, 0.6086]], "relaxed_in": "r²SCAN", "starting_structure": "a calculated one from the Materials Project"}, "values": {"host_band_gap_eV": 5.09, "stable_charges": [0, -1], "further_charges_may_be_stable": true, "transition_levels": [{"charges": "0/-1", "above_valence_band_eV": null, "below_conduction_band_eV": null}]}, "ground_state": {"method": "r²SCAN", "program": "our DFT code", "energy_above_hull_meV_per_atom": 3, "magnetic_order": "none"}, "notes_on_the_results": {"notes": ["VASP then ran HSE06 on two of the defect's structures and on the perfect cell, with the atoms held. Those are the states that were stable in r²SCAN or might become so, and the hybrid hasn't tested any other charge. The valence-band top is the perfect cell's highest level, moved by r²SCAN's step from its k-point to the true top, and the gap of 5.1 eV is HSE06's by our DFT code. These values leave out spin–orbit coupling, which narrows the ground state's gap by 0.31 eV.", "As the Fermi level rises through the gap, the defect's charge goes from 0 to −1. (0/−1) isn't settled: at a charge of 0, the study in r²SCAN, with self-interaction taken out, traps its hole, and the hybrid binds it less than that study does, and by under 0.6 eV if at all, on a structure from that study. It isn't known whether the defect can turn positive.", "Counting from the valence-band top, the study from r²SCAN's energies, in the same gap, has (0/−1) at 1.01 eV. That study's energy at a charge of 0 isn't plain r²SCAN's, whose self-interaction tends to spread a carrier. The trapped hole's energy is taken from its orbital, as calculated in the same structure without that carrier.", "At a charge of −1, it has 4 O at 1.74 Å, where Si had 4 O at 1.61 to 1.65 Å.", "With self-interaction taken out, the study in r²SCAN traps a hole 1.01 eV from the valence-band top, at a charge of 0. Methods can differ by half an eV or more on such a carrier, even on one structure.", "These further numbers aren't settled. A state at a charge of 0 isn't counted, since a carrier is bound less than in r²SCAN with its self-interaction taken out. If it is counted, then by HSE06's own states, at 0 and −1, (0/−1) lies 0.35 eV above the valence-band top.", "No starting structure put a second hole into the first one's distortion, so a state with two may lie lower than any here, which would deepen its level or add one.", "The remaining notes are on the crystal's structure and ground state.", "Without spin–orbit coupling, a wide gap in r²SCAN of an oxide of Bi is typically within about 10% of the measured edge of absorption."]}, "run_times": {"this_property": ["Our DFT code, r²SCAN single point (28 atoms, 48 k-points): 11 s on 4 vCPUs (AMD EPYC).", "Our DFT code, r²SCAN single point (28 atoms, 144 k-points): 8 s on 16 vCPUs (AMD EPYC).", "Our DFT code, HSE06 single point (28 atoms, 18 k-points): 41 s on 16 vCPUs (AMD EPYC).", "Our DFT code, r²SCAN single point with band energies (28 atoms, 75 k-points, bands at 4 k-points): 20 s on 4 vCPUs (AMD EPYC).", "Our DFT code, r²SCAN DFPT Γ-point phonons, permittivity and Born charges with their ground state (28 atoms, 48 k-points, further k-points of its own for the field's response): 85 s on 16 vCPUs (Intel Xeon).", "pydefect, finite-size charge corrections, 14 runs: 2 to 3 s each on 4 vCPUs, summing to 31 s.", "Its runs, timed or not, include those on the perfect crystal, and the semilocal search for the defect's structures."]}}